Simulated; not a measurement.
{"formula": "Ni2Ru2Rh7", "space_group": "P-1", "property": "orbital make-up of the electronic states", "method": {"name": "r²SCAN, with Löwdin's projections of the states", "program": "our DFT code", "known_error": "In our tests on 61 crystals, our DFT code and VASP agreed within 0.05 eV on a centre and 1 point on a share nine times in ten, but another choice of orbitals often changes a share by 10 to 60% of itself, and typically moves a centre by 0.1 eV, or by 0.3 for an early metal's d and 0.7 for a metal's p."}, "notes": ["Our DFT code projects the states on free atoms' orbitals, made orthogonal by Löwdin's method, and our own script averages over energy, so counts and shares are approximate.", "A shell's centre is the mean energy of the middle 80% of its filled states, over all its element's atoms, and its marks are the means around their 10% and 90% points. Its count includes its share of the bonds, so a formally empty shell has one too.", "Energies are from the Fermi level, and states are counted down to −12 eV. A shell may have gaps between its marks, so its centre is a mean and needn't be a level. Weight in a distant band can pull a mark far out, and the centre too.", "Densities of states are of both spins, and are converged to about 5%, except beside narrow peaks and in dips. Those at the Fermi level are averaged over about 0.1 eV, so beside a steep edge they take in its tail.", "The rest of the states lies in shells that aren't named, such as most elements' outer s, or in no orbital, as between the atoms. Most metals' empty p shells aren't projected on, so their neighbours' counts and shares take in part of that weight.", "The remaining notes are on the crystal's structure and ground state.", "r²SCAN can give a metal moments that are too large, or that the real one lacks, and can choose the wrong order."], "caution": "The crystal's structure or ground state is in some doubt; see the notes after the results.", "values": {"filled_shells": {"Ni 3d": {"electrons_per_atom": 8.7, "centre_eV": -2.03, "lower_mark_eV": -4.1, "upper_mark_eV": -0.6}, "Ru 4d": {"electrons_per_atom": 7.1, "centre_eV": -3.23, "lower_mark_eV": -5.6, "upper_mark_eV": -0.7}, "Rh 4d": {"electrons_per_atom": 8.2, "centre_eV": -3.18, "lower_mark_eV": -5.5, "upper_mark_eV": -0.7}}, "states_at_the_fermi_level_per_eV_per_atom": 1.15, "mean_states_per_eV_per_atom_in_ranges_from_the_fermi_level": {"−1.5 to 0 eV": 1.38, "−0.3 to 0 eV": 1.15, "0 to 0.3 eV": 1.18, "0 to 1.5 eV": 1.06}, "shares_at_the_fermi_level_percent": {"Rh 4d": 58, "Ni 3d": 18, "Ru 4d": 18, "the rest": 5}, "states_at_the_fermi_level_per_eV_per_atom_of_its_element": {"Ni 3d": 1.15, "Ru 4d": 1.14, "Rh 4d": 1.05}}, "structure": {"cell": {"a": 4.587, "b": 5.919, "c": 5.945, "alpha": 107.24, "beta": 97.43, "gamma": 105.07}, "sites": [["Ni", "2i", 0.088, 0.3658, 0.8229], ["Ru", "2i", 0.3705, 0.4597, 0.2784], ["Rh", "1a", 0, 0, 0], ["Rh", "2i", 0.1798, 0.7212, 0.6405], ["Rh", "2i", 0.2707, 0.0946, 0.4594], ["Rh", "2i", 0.453, 0.8082, 0.09]], "relaxed_in": "r²SCAN", "starting_structure": "a calculated one from the Alexandria database"}, "ground_state": {"method": "r²SCAN", "program": "our DFT code", "energy_above_hull_meV_per_atom": 49, "magnetic_order": "ferromagnetic", "kind_of_order_is_decided_in_this_method": false}, "notes_on_the_results": {"notes": ["Within 1.5 eV of the Fermi level the density of states, per eV and atom and averaged over about 0.1 eV, is highest (1.61) at −1.30 eV. Within 1.5 eV of the Fermi level it is lowest (0.28) at the upper end of that range.", "The remaining notes are on the crystal's structure and ground state.", "The magnetic order is undecided, since the lowest states are too close to rank with confidence."]}, "run_times": {"this_property": ["Our DFT code, r²SCAN single point with density of states (11 atoms, 392 k-points, 2,160-point k-mesh for the density of states, spin-polarised): 6.9 min on 16 vCPUs (Intel Xeon)."]}}